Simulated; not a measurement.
{"formula": "Mn2TaSe6", "space_group": "C2/m", "property": "plasma frequency and Fermi velocity", "method": {"name": "r²SCAN+rVV10", "program": "The DFT code and BoltzTraP2 26.3.1", "known_error": "In our tests on 28 metals, its plasma frequencies missed the measured ones by 13% in the median and were mostly too high, most of all in the magnets Fe and FeSn, at 1.7 and 2.6 times the measured."}, "notes": ["BoltzTraP2 interpolated the bands from 2143 irreducible k-points. The sums over the Fermi surface are at 300 K, without spin–orbit coupling. The plasma frequency is Drude's, unscreened. All electrons are taken to have one mean free path λ, which isn't calculated. Correlations that make electrons heavier are left out.", "These are the figures of the magnetic order that is given, and can change much with that order.", "The remaining notes are on the crystal's structure and ground state.", "Without a U, r²SCAN+rVV10 can turn an insulating sulfide or selenide with moments into a metal, as r²SCAN did GaV₄S₈ in our tests, though most such metals had no gap in HSE06 either.", "r²SCAN+rVV10 can give a metal moments that are too large, or that the real one lacks, and can choose the wrong order."], "structure": {"cell": {"a": 13.442, "b": 3.565, "c": 8.612, "beta": 106.74}, "sites": [["Mn", "4i", 0.3325, 0, 0.6665], ["Ta", "2a", 0, 0, 0], ["Se", "4i", 0.1444, 0, 0.5233], ["Se", "4i", 0.1955, 0, 0.1408], ["Se", "4i", 0.4726, 0, 0.2018]], "relaxed_in": "r²SCAN+rVV10", "starting_structure": "a calculated one from the Alexandria database"}, "values": {"plasma_frequency_eV": 1.96, "rms_fermi_velocity_1e5_m_per_s": 3.22, "resistivity_times_mean_free_path_1e-16_ohm_m2": 46.9, "lowest_plasma_frequency_eV": 1.06, "highest_plasma_frequency_eV": 2.98, "resistivity_times_mean_free_path_along_best_axis_1e-16_ohm_m2": 23.8, "resistivity_times_mean_free_path_along_worst_axis_1e-16_ohm_m2": 118, "spin_polarisation_of_current_percent": 39}, "ground_state": {"method": "r²SCAN+rVV10", "program": "dft", "energy_above_hull_meV_per_atom": 26, "magnetic_order": "ferromagnetic"}, "notes_on_the_results": {"notes": ["The plasma frequency is 2.98 eV along b, 1.24 at 6° from the normal to the bc plane and 1.06 at 6° from c, with a root mean square of 1.96.", "The resistivity times λ is 23.8 × 10⁻¹⁶ Ω m² along b, 74.6 at 7° from the normal to the bc plane and 118 at 7° from c, with a harmonic mean of 46.9.", "The mean plasma frequency is 1.63 eV for the majority spin and 1.08 eV for the minority spin, which add in squares. In these sums the two spins have 0.27 and 0.04 states per eV and atom, with root-mean-square velocities of 2.87 and 5.05 × 10⁵ m/s. With one relaxation time, the current's spin polarisation is 39%, in favour of the majority spin."]}, "run_times": {"this_property": ["r²SCAN+rVV10 single point with band energies, 11 runs (9 atoms, 640 k-points, spin-polarised): from 36 s (bands at 138 k-points) to 52 s (bands at 536 k-points) on 16 vCPUs (AMD EPYC), summing to 8.1 min.", "BoltzTraP2, band interpolation and Boltzmann transport, 4 runs (9 atoms, 12 bands): from 3 s (138 irreducible k-points) to 24 s (2,143 irreducible k-points) on 4 vCPUs (AMD EPYC), summing to 37 s.", "Together these used 2.2 vCPU-hours."]}}